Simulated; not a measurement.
{"formula": "SrCu2Ag", "space_group": "R3m", "property": "optical response and colour of a metal", "method": {"name": "r²SCAN", "program": "dft", "known_error": "In our tests on 21 metals, its reflectance near 633 nm missed the measured one by 4 percentage points in the median, but by 19 to 28 in copper, TiN and AuAl₂, and in an earlier test by 38 in VN."}, "notes": ["The spectrum is that of independent particles, without local fields or spin–orbit coupling. The free electrons' damping isn't calculated, but taken as 0.1 eV. The transitions between bands are smeared by 0.1 eV, and their lifetimes, which would smooth peaks and dips, are left out.", "A reflectance is a flat surface's at normal incidence, and the colour is that of its mirror reflection in daylight. They and ε are means over polarisations. The film is free-standing and has that mean ε, and the sunlight is AM1.5G. The sphere is far smaller than the wavelength, and a value for a range is a mean over photon energy.", "r²SCAN puts the filled d bands of Cu and Ag too high, so any transitions from them begin too low, in a true metal by some tenths of an eV.", "The lowest plasmon is taken as the first energy at which ε₁ rises through zero with an ε₂ under 2, or under 5 if that zero is sharp. The strongest peak of energy loss can lie far higher."], "structure": {"cell": {"a": 4.315, "c": 16.045}, "sites": [["Sr", "3a", 0, 0, 0], ["Cu", "3a", 0, 0, 0.196], ["Cu", "3a", 0, 0, 0.5172], ["Ag", "3a", 0, 0, 0.8048]], "relaxed_in": "r²SCAN", "starting_structure": "a calculated one from the Alexandria database"}, "values": {"unscreened_plasma_energy_of_free_electrons_eV": 5.19, "least_unscreened_plasma_energy_over_polarisations_eV": 2.91, "polarisation_of_plasmon_and_onset": "across c", "lowest_plasmon_eV": 7.34, "interband_onset_eV": null, "reflectance_percent": {"450 nm": 52, "550 nm": 57, "633 nm": 65, "650 nm": 67}, "permittivity_at_633_nm": {"ε1": -8.2, "ε2": 5.7}, "interband_ε2": {"0.5 eV": 92, "0.75 eV": 68, "1 eV": 28, "1.25 eV": 13, "1.5 eV": 7.7, "2 eV": 5.3, "3 eV": 5.7, "5 eV": 2.8}, "plasmonic_quality_−ε1/ε2_at_633_nm": 1.4, "colour_CIELAB": {"L*": 81, "a*": 3, "b*": 6, "C*": 7}, "sunlight_absorbed_by_an_opaque_piece_percent": 31, "daylight_through_a_10_nm_film_percent": 51, "width_of_hyperbolic_range_eV": 0.0, "absorption_of_a_small_sphere_in_water_um2_per_um3": {"400 to 700 nm": 29, "700 to 1350 nm": 5.5}, "mean_interband_ε2_from_800_to_2500_nm": 38}, "ground_state": {"method": "r²SCAN", "program": "dft", "energy_above_hull_meV_per_atom": 92, "magnetic_order": "none"}, "notes_on_the_results": {"notes": ["The free electrons' plasma energy is 5.19 eV (6.0 across c and 2.9 along c). The plasmon is given for light polarised across c, where the crystal conducts best. With the transitions between bands, the lowest plasmon lies at 7.34 eV, where that polarisation's ε₁ rises through zero and ε₂, with the free electrons' part, is 1.4. By axis, the lowest plasmons are: 7.34 eV across c and none under 8 eV (a zero at 0.42 eV is too damped) along c.", "Up to 8 eV, the mean ε₂ of the transitions between bands has local peaks of 91 at 0.5 eV and 7.1 at 2.5 eV. For light polarised across c, the ε₂ of the transitions between bands is already over 1 at 0.3 eV, the lowest energy that is looked at, so no onset is given. A clear window, in which it stays under 1 just above the plasmon, is looked for only where the plasmon lies under 5 eV.", "At 633 nm, by axis, ε is −12 + 5.5i across c and 0.23 + 6.0i along c. Depending on the polarisation, it reflects 81% across c and 33% along c, a contrast of 48 points.", "Between 0.5 and 5 eV, a small sphere of it in water absorbs with its most prominent peak at 4.36 eV, where its cross-section for each volume is 130 μm² per μm³ and ε is −2.4 + 2.2i for the polarisation that absorbs most. The sphere's plasmon needs ε₁ near −3.5 and a small ε₂.", "From 2.76 eV to 4.68 eV, ε₁ is negative for one polarisation and positive for another, and that is the widest of several such stretches. But to count as hyperbolic it has to be larger in size than ε₂ in both, and no such range is 0.05 eV wide. Within that stretch it comes nearest at 3.48 eV, where ε is −4.7 + 3.7i across c and 3.0 + 5.7i along c."]}, "run_times": {"this_property": ["r²SCAN single point with independent-particle optics (4 atoms, 700 k-points, 175-point k-mesh for the optics, 66 bands, k·p interpolation between the k-points): 55 s on 4 vCPUs (Intel Xeon)."]}}